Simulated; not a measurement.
{"formula": "C14H15N3", "space_group": "Cc", "property": "effective masses", "method": {"name": "r²SCAN+rVV10 without spin–orbit coupling or phonons, as the bare bands' conductivity masses, averaged over each edge's carriers at 300 K", "program": "The DFT code and BoltzTraP2 26.3.1"}, "notes": ["A carrier's mass is the harmonic mean over directions.", "The distance to the next band is the least at one k-point, among the states within 0.1 eV of the edge.", "A density-of-states mass gives the effective density of states at 300 K, and can lie under the conductivity mass where a band isn't parabolic.", "Coordinates of k are in the reciprocal axes of the conventional cell.", "The remaining notes are on the crystal's structure and ground state.", "In a crystal of molecules, the gap in r²SCAN+rVV10 was typically 35 to 45% narrower than by G₀W₀ in our tests."], "structure": {"cell": {"a": 10.809, "b": 12.367, "c": 9.298, "beta": 114.61}, "sites": [["C", "4a", 0, 0.0249, 0], ["C", "4a", 0, 0.2653, 0.0365], ["C", "4a", 0.0344, 0.373, 0.073], ["C", "4a", 0.0515, 0.185, 0.1536], ["C", "4a", 0.1235, 0.4034, 0.2254], ["C", "4a", 0.1404, 0.2167, 0.3069], ["C", "4a", 0.1768, 0.3245, 0.3413], ["C", "4a", 0.1951, 0.0919, 0.9493], ["C", "4a", 0.2299, 0.1271, 0.8275], ["C", "4a", 0.2932, 0.0955, 0.1056], ["C", "4a", 0.3245, 0.4074, 0.0218], ["C", "4a", 0.361, 0.1622, 0.8609], ["C", "4a", 0.4228, 0.134, 0.1377], ["C", "4a", 0.4581, 0.1664, 0.0167], ["H", "4a", 0.0602, 0.3055, 0.5434], ["H", "4a", 0.0297, 0.007, 0.7975], ["H", "4a", -0.009, 0.4347, -0.0174], ["H", "4a", 0.1508, 0.4876, 0.2526], ["H", "4a", 0.1532, 0.1251, 0.7065], ["H", "4a", 0.1833, 0.1553, 0.3979], ["H", "4a", 0.2478, 0.3467, 0.4601], ["H", "4a", 0.2693, 0.0664, 0.2007], ["H", "4a", 0.2721, 0.4793, 0.0354], ["H", "4a", 0.2503, 0.3504, 0.9432], ["H", "4a", 0.3876, 0.1857, 0.7647], ["H", "4a", 0.3748, 0.3687, 0.1376], ["H", "4a", 0.4336, 0.3837, 0.88], ["H", "4a", 0.4309, 0.2578, 0.4176], ["H", "4a", 0.498, 0.1368, 0.2592], ["N", "4a", 0.0096, 0.0776, 0.1261], ["N", "4a", 0.0647, 0.0484, 0.9043], ["N", "4a", 0.4185, 0.4366, 0.9539]], "relaxed_in": "r²SCAN+rVV10", "starting_structure": "a measured one from the Crystallography Open Database"}, "values": {"electron_mass_mₑ": 5.2, "electron_masses_by_direction_mₑ": {"along b": 3.8, "at 16° from the normal to the bc plane": 4.4, "at 16° from c": 11}, "electron_density_of_states_mass_mₑ": 8.1, "effective_density_of_conduction_states_at_300_K_per_cm3": 5.8e+20, "conduction_bottom_at": "zone-boundary point k = (0.5, 0.5, −0.5)", "distance_to_the_next_conduction_band_eV": 0.0, "hole_mass_mₑ": 16, "hole_masses_by_direction_mₑ": {"along b": 12, "at 2° from [10−1]": 15, "at 8° from [101]": 26}, "hole_density_of_states_mass_mₑ": 9.6, "effective_density_of_valence_states_at_300_K_per_cm3": 7.5e+20, "valence_top_at": "zone-boundary point k = (0, 1, 0)", "distance_to_the_next_valence_band_eV": 0.0}, "ground_state": {"method": "r²SCAN+rVV10", "program": "dft", "energy_above_hull_meV_per_atom": 158, "magnetic_order": "none"}, "notes_on_the_results": {"notes": ["The remaining notes are on the crystal's structure and ground state.", "Its volume ends 8% smaller than in the measured structure from which it began. The calculation leaves out thermal and zero-point expansion."], "on_the_method": {"known_error": "We have no test on crystals of molecules or on bands as narrow as its electrons' and holes', whose masses depend strongly on the functional, and whose real carriers often hop as small polarons."}}, "run_times": {"this_property": ["r²SCAN+rVV10 single point with band energies, 5 runs (64 atoms, 3×3×3 k-mesh): from 20 s (bands at 33 k-points) to 2.0 min (bands at 320 k-points) on 16 vCPUs, summing to 5.8 min.", "BoltzTraP2, band interpolation and Boltzmann transport (64 atoms, 9 bands, 417 irreducible k-points): 5 s on 4 vCPUs (AMD EPYC).", "Together these used 94 vCPU-minutes."]}}